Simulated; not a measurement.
{"formula": "C9H14O3", "space_group": "P-1", "property": "refractive index and optical absorption", "method": {"name": "r²SCAN+rVV10 by independent particles, moved to HSE06's gap, without excitons, local fields, phonons or spin–orbit coupling", "program": "dft", "known_error": "In our tests on three crystals of molecules or rare-gas atoms the refractive index was 6 to 9% too high, partly because their relaxed cells are denser than the measured ones."}, "notes": ["Local fields, which are strong in a molecule or a molecular ion, would lower the index most along its bonds, and can halve the birefringence, though they hardly changed a carbonate's.", "The onsets rest on HSE06's gap, which is too narrow in such crystals, and leave out excitons, which lower a real edge and so take back much of that error, or reverse it. In our two tests, that gap lay 0.3 and 0.4 eV above the measured edge of absorption.", "Coordinates of k are in the reciprocal axes of the conventional cell.", "The remaining notes are on the crystal's structure and ground state.", "In a crystal of molecules, the gap in r²SCAN+rVV10 was typically 35 to 45% narrower than by G₀W₀ in our tests."], "caution": "Some of these results are doubtful; see the notes after them.", "values": {"refractive_index_at_long_wavelengths": 1.65, "electronic_permittivity": 2.72, "refractive_index_at_589_nm": 1.68, "refractive_index_at_589_nm_by_polarisation": {"at 36° from c": 1.61, "at 29° from b": 1.66, "at 57° from c": 1.77}, "birefringence_at_long_wavelengths": 0.14, "birefringence_at_589_nm": 0.155, "abbe_number": 28, "onset_of_direct_absorption_at_1_per_μm_eV": 4.62, "onset_above_band_gap_eV": 0.03, "onset_of_direct_absorption_at_10_per_μm_eV": 4.68, "direct_absorption_at_589_nm_per_μm": 0, "efficiency_of_an_ideal_solar_cell_0.5_μm_thick_by_direct_absorption_percent": 0.0}, "structure": {"cell": {"a": 7.369, "b": 8.126, "c": 8.149, "alpha": 88.25, "beta": 80.36, "gamma": 67.51}, "sites": [["C", "2i", 0.0022, 0.474, 0.1694], ["C", "2i", 0.0775, 0.8355, 0.4156], ["C", "2i", 0.1083, 0.1093, 0.4826], ["C", "2i", 0.1404, 0.3747, 0.884], ["C", "2i", 0.1431, 0.3488, 0.0532], ["C", "2i", 0.186, 0.9441, 0.398], ["C", "2i", 0.2831, 0.7922, 0.9787], ["C", "2i", 0.3482, 0.7874, 0.7918], ["C", "2i", 0.4754, 0.6018, 0.7199], ["H", "2i", 0.0036, 0.4527, 0.3014], ["H", "2i", 0.1373, 0.7066, 0.3504], ["H", "2i", 0.1915, 0.7135, 1.0102], ["H", "2i", 0.1947, 0.9287, 0.0266], ["H", "2i", 0.2169, 0.8444, 0.7306], ["H", "2i", 0.2558, 0.2313, 0.0937], ["H", "2i", 0.2483, 0.2625, 0.6603], ["H", "2i", 0.3364, 0.1713, 0.3884], ["H", "2i", 0.3313, 0.899, 0.3195], ["H", "2i", 0.4131, 0.7378, 0.0409], ["H", "2i", 0.3929, 0.5147, 0.7419], ["H", "2i", 0.3879, 1.0187, 0.7789], ["H", "2i", 0.3923, 0.4543, 0.221], ["H", "2i", 0.4776, 0.3955, 0.4142], ["O", "2i", 0.2097, 0.2209, 0.4708], ["O", "2i", 0.2836, 0.2499, 0.7732], ["O", "2i", 0.4685, 0.8925, 0.7519]], "relaxed_in": "r²SCAN+rVV10", "starting_structure": "a measured one from the Crystallography Open Database"}, "ground_state": {"method": "r²SCAN+rVV10", "program": "dft", "energy_above_hull_meV_per_atom": 132, "magnetic_order": "none"}, "notes_on_the_results": {"notes": ["Every transition is moved up by 0.86 eV, which makes the least direct gap 4.62 eV, as in HSE06. The band gap in HSE06 is 4.58 eV, and without phonons nothing is absorbed between the two.", "The transition across r²SCAN+rVV10's least direct gap, at the zone-boundary point k = (0.5, 0.5, 0.5), is weak: its Kane energy 2|p|²/m is 0.21 eV, as a mean over polarisations. The first transition at that point whose mean Kane energy is 1 eV or more lies 0.92 eV higher. But absorption is strong just above that gap, so the transition across the least direct gap doesn't describe the edge.", "Some polarisation reaches 1 per μm at 4.62 eV, but from 5.16 to 5.48 eV none does, and only at 5.58 eV do they all. The first polarisation lies at 26° from c and the last at 36° from c, 62° apart. In between, the strongest absorption falls back to 0.00 per μm, at 5.29 eV.", "Up to 12 eV, the mean ε₂, smoothed by 0.1 eV, has peaks of 2.0 at 4.9 eV, 4.1 at 5.7 eV, 2.2 at 6.2 eV and 2.8 at 7.0 eV.", "A weaker band lies below the main absorption, and the onset at 1 per μm may be either's."]}, "run_times": {"this_property": ["HSE06 single point with band energies (52 atoms, 18 k-points, bands at 7 k-points): 44 s on 16 vCPUs (Intel Xeon).", "r²SCAN+rVV10 single point with independent-particle optics (52 atoms, 48 k-points, 184 bands, k·p interpolation between the k-points): 40 s on 16 vCPUs (Intel Xeon).", "r²SCAN+rVV10 single point with independent-particle optics (52 atoms, 48 k-points, 1 k-point for the optics, 75 empty bands): 14 s on 16 vCPUs (AMD EPYC).", "Together these used 26 vCPU-minutes."]}}